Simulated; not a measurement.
{"formula": "CaTiO3", "space_group": "Pm-3m", "property": "relaxed structure and ground state", "method": {"name": "vdW-DF-cx", "program": "VASP 6.6.1", "in_general": "The crystal is relaxed with density functional theory in VASP, a plane-wave PAW code, using vdW-DF-cx, a nonlocal van der Waals functional, with spin. DFT starts from a learned potential's guess (PET-MAD or PET-OMat) where that lies near the starting structure, and from the starting structure too where the guess goes far. A few collinear magnetic orders are tried wherever a moment survives, and the relaxation keeps the starting symmetry unless such an order lowers it. All this is at 0 K, for perfectly ordered crystals, without zero-point energy, spin–orbit coupling or a Hubbard U. VASP gives the energies, forces and stresses, and our own optimiser moves the atoms and the cell, with the stress corrected for the finite cutoff."}, "values": {"volume_Å3_per_atom": 11.4, "density_g_per_cm3": 3.96, "formation_energy_eV_per_atom": -3.261, "band_gap_eV": 1.91, "least_direct_gap_eV": 2.35, "magnetic_order": "none"}, "structure": {"cell": {"a": 3.848}, "sites": [["Ca", "1a", 0, 0, 0], ["Ti", "1b", 0.5, 0.5, 0.5], ["O", "3c", 0, 0.5, 0.5]], "relaxed_in": "vdW-DF-cx", "starting_structure": "a calculated one from the Materials Project", "before_relaxation": {"space_group": "Pm-3m", "cell": {"a": 3.889}, "sites": [["Ca", "1a", 0, 0, 0], ["Ti", "1b", 0.5, 0.5, 0.5], ["O", "3c", 0, 0.5, 0.5]]}}, "notes_on_the_results": {"notes": ["Relaxed CaTiO₃: space group Pm-3m, 5 atoms in the primitive cell, 11.40 Å³ per atom, 3.96 g/cm³", "Neighbours: Ca has 12 O at 2.72 Å [CaO₁₂ cuboctahedron]. Ti has 6 O at 1.92 Å [TiO₆ octahedron]. O has 2 Ti at 1.92 Å (180° apart) and 4 Ca at 2.72 Å. The shortest Ca–Ti distance is 3.33 Å, Ca–Ca 3.85 Å and Ti–Ti 3.85 Å.", "Formation energy: −3.261 eV per atom, from fcc Ca (space group Fm-3m), ω-Ti (space group P6/mmm; vdW-DF-cx puts this form 14 meV per atom lower than hcp Ti) and O₂ molecules.", "Magnetism: no moments survive from a start with parallel spins.", "Band gap (vdW-DF-cx): 1.91 eV, indirect, from R to Γ. The least direct gap is 2.35 eV, at Γ."], "on_the_method": {"caveats": ["At room temperature the crystal is orthorhombic, so a measurement may be of that form and not of this one."]}}, "run_times": {"this_calculation": ["VASP, vdW-DF-cx single point, 2 runs (5 atoms): 32 s (500 k-points) and 36 s (5×5×5 k-mesh, spin-polarised, light settings) on 16 vCPUs (Intel Xeon).", "The learned potential PET-OMat, finite-difference Hessian to precondition DFT's relaxation (5 atoms): 7 s on 4 vCPUs (AMD EPYC).", "VASP, vdW-DF-cx relaxation (5 atoms, 5×5×5 k-mesh, 3 steps): 36 s on 16 vCPUs (AMD EPYC).", "VASP, vdW-DF-cx single point with band energies (5 atoms, 256 k-points, bands at 89 k-points): 33 s on 16 vCPUs (AMD EPYC).", "Together these used 37 vCPU-minutes."]}}